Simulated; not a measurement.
{"title": "SiH₂Cl* → SiH* + HCl(g), at the two atoms of one dimer (Ge–SiH₂Cl and Ge–H) on otherwise H-covered Si(001)-2×1", "sort": "elimination from an adsorbed fragment", "process": "epitaxy on Si from the vapour, or its doping, pretreatment or contamination", "equation": "SiH₂Cl* → SiH* + HCl(g)", "surface": "H-covered Si(001)-2×1: rows of dimers, eight to a cell. Each dangling bond bears H, except at the reacting site. The site is the two atoms of one dimer (Ge and Ge), of which the first bears SiH₂Cl and the second H. In the equation, * marks a group on the surface.", "series": [{"series": "elimination from an adsorbed fragment, as the reaction changes (crystal: Si; face: (001)-2×1; cover of the other sites: H; site: the two atoms of one dimer; site's atoms: Ge and Ge)", "what_changes": "the reaction", "here": "SiH₂Cl* → SiH* + HCl(g), at the two atoms of one dimer (Ge–SiH₂Cl and Ge–H)"}, {"series": "elimination from an adsorbed fragment, as the site's atoms change (reaction: SiH₂Cl* → SiH* + HCl(g); crystal: Si; face: (001)-2×1; cover of the other sites: H; site: the two atoms of one dimer)", "what_changes": "the site's atoms", "here": "at the two atoms of one dimer (Ge–SiH₂Cl and Ge–H)"}, {"series": "elimination from an adsorbed fragment, as the face changes (reaction: SiH₂Cl* → SiH* + HCl(g); crystal: Si; cover of the other sites: H; site's atoms: Ge and Ge)", "what_changes": "the face", "here": "(001)-2×1, at the two atoms of one dimer (Ge–SiH₂Cl and Ge–H)"}], "method": {"slab": "The slab has 7 atomic layers, and was built at the bulk's r²SCAN+rVV10 lattice constants. Its lowest two layers are held, as is the underside's ending of H. The top's reconstruction and cover were chosen, and weren't tested against others. For this record DFT relaxed all but the 64 held atoms of the slab's 163 (Ge₂Si₁₁₁H₄₉Cl), in a periodic cell of 15.37 by 15.37 Å at 90° (2.36 nm²) that is 25 Å high.", "dft": "Plane-wave PAW DFT in our DFT code, with a cutoff of 510 eV (around which the plane waves fade out), the single k-point (0.25, 0.25), Gaussian smearing of 0.02 eV and a dipole correction. Each gas is one molecule in a box, at the same cutoff. Structures were converged on r²SCAN+rVV10's own forces, to 0.03 eV/Å unless a doubt says otherwise, by our optimiser, in which a learned potential only chooses the next point. Each energy is then a single point with a search for lower electronic states, magnetic ones included. The values in HSE06-D3(BJ), rev-vdW-DF2, RPBE and ωB97M-V are such single points on r²SCAN+rVV10's structures, and not those methods' own minima or saddles. RPBE has no dispersion term, so can put a state that dispersion binds, as it does a large adsorbed molecule, far too high.", "search": "Paths were searched with the potential PET-MAD (PET-MAD-S 1.6, learned from r²SCAN without spin), with D3(BJ) added. From 1 choice of reacting atoms it relaxed 108 poses with the bonds half made, tried to climb from 14 of them to saddles, and drove the bonds from 10 other starts, and found 24 paths, repeats included. 5 of the lowest paths were then tried in DFT. The record gives one that runs downhill from the gas if there is one, and otherwise the lowest, preferring those without side reactions. Each saddle has a negative curvature in DFT, and was followed down on both sides. A lower path, or another reaction altogether, may exist.", "clusters": "A value “on a cluster” is the slab's in ωB97M-V, plus the named method's less ωB97M-V's on H13ClGeSi5, which is cut from each structure around the reacting atoms, with H on its 10 cut bonds. A gas is its own cluster. Those runs are our DFT code's, all-electron and scalar-relativistic, with the functionals in x2c-TZVPPall with added diffuse functions, and with no counterpoise correction. CCSD(T) is on restricted Hartree–Fock orbitals, with a frozen core and frozen natural orbitals, in x2c-TZVPPall, and MP2 adds the step to x2c-QZVPPall with diffuse functions, without extrapolating. Whatever the cluster leaves out, such as most of a molecule's binding by dispersion, stays the hybrid's. As a test of the cut, the change from r²SCAN+rVV10 to ωB97M-V in the barrier differs by 0.01 eV between cluster and slab, or 0% of that value.", "zero_point_terms": "They are harmonic, from the vibrations of 5 atoms at and around the reacting bonds, with all the others held. Each is for r²SCAN+rVV10's own states, and needn't suit a method whose value is between others. ", "warnings": "The optimiser's points go through the program's interface for dynamics, which can warn of a trajectory's energy whenever the search jumps to an unrelated structure. A real change of electronic state at a given structure shows against its single point, and is then listed as a doubt."}, "known_errors": ["This sort of step hasn't been checked against measurements. Where 17 of our saddles' energies from the gas were set against experiments, mostly for small molecules on silicon and metals, r²SCAN+rVV10 was off by 0.38 eV on average (70% of their mean size), and too low in 16. On the same structures the error was 0.30 eV (55%) in rev-vdW-DF2, 0.28 eV (51%) in RPBE.", "In 94 random steps of this kind, a second search with two to four times the tries found a path more than 0.1 eV lower, or one with no barrier, in 6, where barriers averaged 1.0 eV. Six slower ones hadn't ended, and neither search can find a mechanism that wasn't among its routes.", "On our structures, mostly of non-metals, VASP's single points repeated 133 of r²SCAN+rVV10's barriers to 0.008 eV on average (1% of their mean size), and 159 reaction energies to 0.012 eV (1%). A finer k-mesh moved such values by under 0.01 eV on average (under 1%), and by 0.17 eV at most.", "Energies are electronic ones, extrapolated to no smearing, with no zero-point, thermal or entropy terms and no spin–orbit coupling. They hold for this slab and coverage, and the slab's size wasn't varied for this case."], "reacting_bonds": {"site_and_mechanism": "the group's Cl leaves with one of its own H atoms", "bonds_to_form": ["Cl161–H162"], "bonds_to_break": ["Si160–Cl161", "Si160–H162"]}, "outcome": "One saddle was found on the path.", "values": [{"quantity": "barrier", "definition": "The energy of the saddle less that of the path's start. In RPBE, another of the path's saddles or minima gives a larger value, which is the one given.", "eV": {"r²SCAN+rVV10": 2.94, "CCSD(T) on a cluster": 3.2, "HSE06-D3(BJ)": 2.95, "rev-vdW-DF2": 2.69, "RPBE": 2.75, "ωB97M-V": 3.19}, "agreement": "The slab's 4 methods with dispersion span 0.50 eV, or 17% of r²SCAN+rVV10's value.", "zero_point_term_to_add_eV": {"r²SCAN+rVV10": -0.14}}, {"quantity": "reverse barrier", "definition": "The energy of the saddle less that of the path's end.", "eV": {"r²SCAN+rVV10": 0.32, "CCSD(T) on a cluster": 0.48, "HSE06-D3(BJ)": 0.44, "rev-vdW-DF2": 0.31, "RPBE": 0.17, "ωB97M-V": 0.48}, "agreement": "The slab's 4 methods with dispersion span 0.17 eV, or 53% of r²SCAN+rVV10's value.", "zero_point_term_to_add_eV": {"r²SCAN+rVV10": -0.06}}, {"quantity": "reaction energy", "definition": "The energy of the products apart less that of the surface before the step. It's negative where the step releases energy. The surface after was relaxed from this path's end, and may not be in its lowest form.", "eV": {"r²SCAN+rVV10": 2.83, "CCSD(T) on a cluster": 2.85, "HSE06-D3(BJ)": 2.74, "rev-vdW-DF2": 2.57, "RPBE": 2.48, "ωB97M-V": 2.84}, "agreement": "The slab's 4 methods with dispersion agree on the sign, and span 0.27 eV, or 10% of r²SCAN+rVV10's value. RPBE, without dispersion, has the same sign as r²SCAN+rVV10.", "zero_point_term_to_add_eV": {"r²SCAN+rVV10": -0.1}}, {"quantity": "reaction energy before anything leaves", "definition": "The energy of the path's end less that of the surface before the step.", "eV": {"r²SCAN+rVV10": 2.59, "CCSD(T) on a cluster": 2.65, "HSE06-D3(BJ)": 2.45, "rev-vdW-DF2": 2.35, "RPBE": 2.59, "ωB97M-V": 2.65}, "agreement": "The slab's 4 methods with dispersion agree on the sign, and span 0.30 eV, or 12% of r²SCAN+rVV10's value. RPBE, without dispersion, has the same sign as r²SCAN+rVV10.", "zero_point_term_to_add_eV": {"r²SCAN+rVV10": -0.08}}, {"quantity": "desorption energy of what leaves", "definition": "The energy of the products apart less that of the path's end. It includes the surface's relaxation afterwards, and no barrier to it was searched for.", "eV": {"r²SCAN+rVV10": 0.24, "CCSD(T) on a cluster": 0.2, "HSE06-D3(BJ)": 0.28, "rev-vdW-DF2": 0.22, "RPBE": -0.11, "ωB97M-V": 0.2}, "agreement": "The slab's 4 methods with dispersion agree on the sign, and span 0.08 eV, or 33% of r²SCAN+rVV10's value. RPBE, without dispersion, has the opposite sign to r²SCAN+rVV10.", "zero_point_term_to_add_eV": {"r²SCAN+rVV10": -0.02}}], "rate_constants": {"about": "log₁₀ of rates in s⁻¹ over one saddle at one site, by harmonic transition-state theory. Each takes its method's energies, and r²SCAN+rVV10's quantum vibrations of the atoms that the zero-point terms cover, with those under 50 cm⁻¹ raised to that. The spread is that of the methods with dispersion. It isn't the whole error, since tunnelling, other paths, anharmonic motion and the other atoms' entropy are left out. None is given where a barrier is too low for the theory, or from a molecule that the method binds by under 3kT. They haven't been checked against measurements, and aren't rates of growth or etching.", "tables": [{"of": "From the path's start over the saddle. In RPBE another saddle or minimum gives a larger rise, so there the step is probably slower.", "rates": [{"celsius": 400, "log10_per_second": {"r²SCAN+rVV10": -7.7, "CCSD(T) on a cluster": -9.6, "HSE06-D3(BJ)": -7.7, "rev-vdW-DF2": -5.8, "RPBE": -5.6, "ωB97M-V": -9.5}, "spread_in_decades": 3.8}, {"celsius": 600, "log10_per_second": {"r²SCAN+rVV10": -2.7, "CCSD(T) on a cluster": -4.2, "HSE06-D3(BJ)": -2.7, "rev-vdW-DF2": -1.3, "RPBE": -1.1, "ωB97M-V": -4.2}, "spread_in_decades": 2.9}, {"celsius": 800, "log10_per_second": {"r²SCAN+rVV10": 0.4, "CCSD(T) on a cluster": -0.8, "HSE06-D3(BJ)": 0.4, "rev-vdW-DF2": 1.6, "RPBE": 1.7, "ωB97M-V": -0.8}, "spread_in_decades": 2.4}, {"celsius": 1000, "log10_per_second": {"r²SCAN+rVV10": 2.5, "CCSD(T) on a cluster": 1.5, "HSE06-D3(BJ)": 2.5, "rev-vdW-DF2": 3.5, "RPBE": 3.6, "ωB97M-V": 1.5}, "spread_in_decades": 2.0}]}, {"of": "Backwards from the path's end over the saddle. The molecule can desorb instead, so this doesn't rank gases by how readily they react. ", "rates": [{"celsius": 400, "log10_per_second": {"r²SCAN+rVV10": 10.6, "CCSD(T) on a cluster": null, "HSE06-D3(BJ)": 9.7, "rev-vdW-DF2": 10.7, "RPBE": null, "ωB97M-V": 9.3}}, {"celsius": 600, "log10_per_second": {"r²SCAN+rVV10": null, "CCSD(T) on a cluster": null, "HSE06-D3(BJ)": 10.3, "rev-vdW-DF2": null, "RPBE": null, "ωB97M-V": null}}]}]}, "notes": ["Where two minima follow each other on the path, the saddle between them wasn't located. They can differ in conformation or in bonding.", "HSE06-D3(BJ)'s values are less sure, since the program warned of the saddle (dispersion reference change)."], "states": {"about": "All of these are r²SCAN+rVV10's, unless a key names another method. An atom's number is its place in the cell, and a bonded neighbour is any atom within about 1.3 times the sum of the covalent radii, which at a saddle can be a mere contact. Energies count from the surface before the step, with any arriving gas far away. An imaginary wavenumber is from DFT's curvature along a direction that the optimiser's model gave, so its size is a lower limit. Stiff vibrations are the harmonic ones above 1300 cm⁻¹, of the atoms around the reacting bonds alone. Bader's charges are left out where their basins were doubtful, and on a slab with covalent bonds between like atoms, where their signs can mislead. Löwdin's are on another scale, and are too positive by the electrons that their orbitals miss, as their mean shows. A slab's gap and edges are those of the whole thin slab at its k-points, surface states and underside included, so they aren't the material's own. Those points omit Γ, so they can overstate even the slab's gap, and serve only to compare states. Where a molecule has no bound empty level, its LUMO is a state of its box. The dipole is the whole cell's, and is positive where its positive end is on top.", "in_order": [{"state": "the surface before the step", "is": "a minimum", "energy_eV": 0.0, "lengths_Å": {"Cl161–H162": 2.88, "Si160–Cl161": 2.06, "Si160–H162": 1.48}, "stiff_vibrations_per_cm": [2202, 2215], "bonded_neighbours_Å": {"Si160": "H163 1.48, H162 1.48, Cl161 2.06, Ge11 2.38", "Cl161": "Si160 2.06", "H162": "Si160 1.48"}, "loewdin_charges_e": {"Si160": 0.66, "Cl161": -0.25, "H162": -0.07, "mean of all atoms": 0.04}, "gap_eV": {"r²SCAN+rVV10": 1.99, "HSE06-D3(BJ)": 2.44}, "band_edges_from_the_vacuum_eV": {"r²SCAN+rVV10": {"highest_filled": -5.49, "lowest_empty": -3.5}, "HSE06-D3(BJ)": {"highest_filled": -5.75, "lowest_empty": -3.31}}, "dipole_e_Å": 0.05}, {"state": "the path's start", "is": "a minimum", "energy_eV": -0.04, "lengths_Å": {"Cl161–H162": 2.88, "Si160–Cl161": 2.07, "Si160–H162": 1.48}, "stiff_vibrations_per_cm": [2206, 2222], "bonded_neighbours_Å": {"Si160": "H163 1.48, H162 1.48, Cl161 2.07, Ge11 2.38", "Cl161": "Si160 2.07", "H162": "Si160 1.48"}, "loewdin_charges_e": {"Si160": 0.66, "Cl161": -0.25, "H162": -0.07, "mean of all atoms": 0.04}, "gap_eV": {"r²SCAN+rVV10": 1.99, "HSE06-D3(BJ)": 2.44}, "dipole_e_Å": 0.19}, {"state": "intermediate 1", "is": "a minimum", "energy_eV": -0.02, "lengths_Å": {"Cl161–H162": 2.89, "Si160–Cl161": 2.06, "Si160–H162": 1.48}}, {"state": "the saddle", "is": "a saddle", "energy_eV": 2.9, "lengths_Å": {"Cl161–H162": 1.48, "Si160–Cl161": 2.74, "Si160–H162": 1.74}, "angles_deg": {"Si160–Cl161–H162": 35, "Si160–H162–Cl161": 116}, "imaginary_wavenumber_per_cm": 328, "stiff_vibrations_per_cm": [1342, 2129], "bonded_neighbours_Å": {"Si160": "H163 1.50, H162 1.74, Ge11 2.33", "Cl161": "H162 1.48", "H162": "Cl161 1.48, Si160 1.74"}, "loewdin_charges_e": {"Si160": 0.26, "Cl161": -0.23, "H162": 0.15, "mean of all atoms": 0.04}, "gap_eV": {"r²SCAN+rVV10": 1.85, "HSE06-D3(BJ)": 2.32}, "dipole_e_Å": -0.04}, {"state": "the path's end", "is": "a minimum", "energy_eV": 2.59, "lengths_Å": {"Cl161–H162": 1.31, "Si160–Cl161": 3.69, "Si160–H162": 2.39}, "stiff_vibrations_per_cm": [2064, 2480], "bonded_neighbours_Å": {"Si160": "H163 1.51, Ge11 2.31, Si23 2.52", "Cl161": "H162 1.31", "H162": "Cl161 1.31"}, "loewdin_charges_e": {"Si160": 0.04, "Cl161": -0.21, "H162": 0.22, "mean of all atoms": 0.04}, "gap_eV": {"r²SCAN+rVV10": 1.7, "HSE06-D3(BJ)": 2.16}, "dipole_e_Å": 0.01, "other_bonds_since_the_reactants": "Si23–Si160 formed"}, {"state": "the surface after the step", "is": "a minimum", "stiff_vibrations_per_cm": [2031], "bonded_neighbours_Å": {"Si160": "H163 1.52, Ge11 2.31, Si23 2.54"}, "loewdin_charges_e": {"Si160": 0.07, "mean of all atoms": 0.04}, "gap_eV": {"r²SCAN+rVV10": 1.79, "HSE06-D3(BJ)": 2.24}, "band_edges_from_the_vacuum_eV": {"r²SCAN+rVV10": {"highest_filled": -5.38, "lowest_empty": -3.59}, "HSE06-D3(BJ)": {"highest_filled": -5.61, "lowest_empty": -3.37}}, "dipole_e_Å": 0.16, "other_bonds_since_the_reactants": "Si23–Si160 formed"}, {"state": "the leaving gas", "is": "a molecule of HCl", "lengths_Å": {"Cl161–H162": 1.28}, "stiff_vibrations_per_cm": [2971], "bonded_neighbours_Å": {"Cl161": "H162 1.28", "H162": "Cl161 1.28"}, "loewdin_charges_e": {"Cl161": -0.19, "H162": 0.28, "mean of all atoms": 0.05}, "homo_lumo_gap_eV": {"r²SCAN+rVV10": 7.77, "HSE06-D3(BJ)": 8.29}}]}, "structures": {"about": "Positions in Å of the reacting groups and the atoms that hold them, with the vacuum along +z. The slab is periodic in its plane, so two bonded atoms may be printed a cell apart. The minima and saddles are r²SCAN+rVV10's.", "the path's start": "Ge11 8.35 7.69 15.03; Si23 7.79 5.74 13.75; Si160 7.32 7.70 17.17; Cl161 6.01 9.30 17.28; H162 6.52 6.47 17.38; H163 8.29 7.85 18.29", "the saddle": "Ge11 8.41 7.75 15.05; Si23 7.79 5.76 13.76; Si160 6.97 6.82 16.63; Cl161 6.18 8.81 18.33; H162 5.73 7.75 17.41; H163 7.89 6.12 17.59", "the path's end": "Ge11 8.50 7.86 15.14; Si23 7.69 5.70 13.88; Si160 7.04 6.42 16.20; Cl161 5.69 9.64 17.41; H162 6.06 8.48 16.92; H163 8.15 5.74 16.97"}, "run_times": ["relaxations with the learned potential PET-MAD and D3(BJ) (163 atoms): 31 s on 8 vCPUs (AMD EPYC).", "search for the step's paths with the learned potential PET-MAD and D3(BJ) (163 atoms): 1,039 s on 16 vCPUs (AMD EPYC).", "r²SCAN+rVV10 relaxation in our DFT code, with the learned potential PET-MAD choosing the steps, 2 runs (161 to 163 atoms): 44 to 65 s each on 16 vCPUs (AMD EPYC).", "r²SCAN+rVV10 single point in our DFT code, with a search for lower electronic states, 7 runs (161 to 163 atoms): 123 to 389 s each on 16 vCPUs (AMD EPYC, Intel Xeon).", "r²SCAN+rVV10 search for saddles and their ends in our DFT code, with the learned potential PET-MAD choosing the steps (163 atoms): 2,357 s on 16 vCPUs (AMD EPYC).", "r²SCAN+rVV10 relaxation of a molecule in our DFT code, with the learned potential PET-MAD choosing the steps (2 atoms): 18 s on 8 vCPUs (Intel Xeon).", "r²SCAN+rVV10 single point of a molecule in our DFT code, with a search for lower electronic states (2 atoms): 21 s on 8 vCPUs (AMD EPYC).", "rev-vdW-DF2 single point of a molecule in our DFT code, with a search for lower electronic states (2 atoms): 16 s on 8 vCPUs (AMD EPYC).", "RPBE single point of a molecule in our DFT code, with a search for lower electronic states (2 atoms): 8 s on 8 vCPUs (AMD EPYC).", "HSE06-D3(BJ) single point of a molecule in our DFT code, with a search for lower electronic states (2 atoms): 14 s on 8 vCPUs (AMD EPYC).", "ωB97M-V single point of a molecule in our DFT code, with a search for lower electronic states (2 atoms): 36 s on 8 vCPUs (AMD EPYC).", "rev-vdW-DF2 single point in our DFT code, with a search for lower electronic states (163 atoms): 89 s on 16 vCPUs (AMD EPYC).", "RPBE single point in our DFT code, with a search for lower electronic states (163 atoms): 49 s on 16 vCPUs (AMD EPYC).", "HSE06-D3(BJ) single point in our DFT code, with a search for lower electronic states (163 atoms): 20 s on one H200.", "ωB97M-V single point in our DFT code, with a search for lower electronic states (163 atoms): 66 s on one H200.", "rev-vdW-DF2 single points on 4 structures in our DFT code, with a search for lower electronic states (163 atoms): 423 s on 16 vCPUs (AMD EPYC).", "RPBE single points on 4 structures in our DFT code, with a search for lower electronic states (163 atoms): 335 s on 16 vCPUs (Intel Xeon).", "HSE06-D3(BJ) single points on 4 structures in our DFT code, with a search for lower electronic states (163 atoms): 98 s on one H200.", "ωB97M-V single points on 4 structures in our DFT code, with a search for lower electronic states (163 atoms): 263 s on one H200.", "r²SCAN+rVV10 force constants by finite differences in our DFT code, 5 runs (161 to 163 atoms): 321 to 590 s each on 16 vCPUs (AMD EPYC, Intel Xeon).", "r²SCAN+rVV10 force constants by finite differences in our DFT code (2 atoms): 30 s on 8 vCPUs (AMD EPYC).", "single points of a molecule or a capped cluster in HSE06-D3(BJ), ωB97M-V, r²SCAN+rVV10, in a triple-zeta basis, in our DFT code, 6 runs (2 to 20 atoms): 3 to 19 s each on 8 vCPUs (Intel Xeon).", "CCSD(T) of a molecule or a capped cluster in a triple-zeta basis, with MP2 in a quadruple-zeta one, in our DFT code, 5 runs (18 to 20 atoms): 77 to 164 s each on 16 vCPUs (AMD EPYC, Intel Xeon).", "CCSD(T) of a molecule or a capped cluster in a triple-zeta basis, with MP2 in a quadruple-zeta one, in our DFT code (2 atoms): 4 s on 8 vCPUs (Intel Xeon)."]}